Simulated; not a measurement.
{"formula": "NiMn2S4", "space_group": "Fd-3m", "property": "relaxed structure and formation energy", "method": {"name": "r²SCAN", "program": "dft", "known_error": "On magnetic metals in our tests, it missed measured formation enthalpies by 0.08 eV per atom and volumes by 2% on average. Its competing phases and elements may have used any of our builds. Put on one zero, their energies agreed within 0.13 meV per atom in nine of ten, but about one magnetic run in fifty ended in another state."}, "notes": ["A learned potential took the relaxation's first steps, and DFT finished it. No distortion of lower symmetry was looked for, except any that an order of spins or orbitals brings, so the crystal may be unstable against one.", "The hull is built from a list of measured and predicted phases of these elements, in the same method. Most of those were relaxed by a learned potential and then loosely by DFT, which in a few left the potential's cell as it was.", "In our tests the cohesive energies of 22 transition metals missed by 0.4 eV per atom on average, and a compound carries its elements' errors in proportion.", "The states at the Fermi level are averaged over about 0.1 eV.", "Without a U, r²SCAN can turn an insulating sulfide or selenide with moments into a metal, as r²SCAN did GaV₄S₈ in our tests, though most such metals had no gap in HSE06 either.", "r²SCAN can give a metal moments that are too large, or that the real one lacks, and can choose the wrong order."], "caution": "Some of these results are doubtful; see the notes after them.", "structure": {"origin_choice": 2, "cell": {"a": 9.809}, "sites": [["Ni", "8a", 0.125, 0.125, 0.125], ["Mn", "16d", 0.5, 0.5, 0.5], ["S", "32e", 0.2543, 0.2543, 0.2543]], "relaxed_in": "r²SCAN", "before_relaxation": {"source": "a calculated one, made by putting other elements into a structure from the Materials Project or the Crystallography Open Database and relaxing it with the learned potential PET-OMat", "space_group": "Fd-3m", "origin_choice": 2, "cell": {"a": 9.588}, "sites": [["Ni", "8a", 0.125, 0.125, 0.125], ["Mn", "16d", 0.5, 0.5, 0.5], ["S", "32e", 0.2557, 0.2557, 0.2557]]}}, "values": {"formation_energy_eV_per_atom": -0.821, "energy_above_hull_meV_per_atom": 3, "cohesive_energy_eV_per_atom": 4.1, "band_gap_eV": 0.0, "states_at_fermi_level_per_eV_per_atom": 0.36, "unenhanced_sommerfeld_coefficient_mJ_per_K2_per_mol_of_atoms": 0.84, "density_g_per_cm3": 4.18, "volume_Å3_per_atom": 16.85, "magnetic_order": "ferrimagnetic", "kind_of_order_is_decided_in_this_method": true, "net_moment_μB_per_formula_unit": 6.0, "dimensions_of_bonding": 3, "is_polar": false, "nearest_neighbours_Å": {"Ni–S": 2.2, "Mn–S": 2.41}, "neighbours": {"Ni": "4 S at 2.20 Å [NiS₄ tetrahedron]", "Mn": "6 S at 2.41 Å [MnS₆ octahedron]", "S": "1 Ni at 2.20 Å and 3 Mn at 2.41 Å"}, "shortest_distances_of_other_pairs_Å": {"Mn–Mn": 3.47}, "lowest_mixture_of_other_formulas": [{"formula": "MnS", "space_group": "F-43m", "share_of_atoms": 0.571, "formation_energy_eV_per_atom": -1.12, "structure_is_from": "the Materials Project"}, {"formula": "NiS2", "space_group": "Pa-3", "share_of_atoms": 0.429, "formation_energy_eV_per_atom": -0.429, "structure_is_from": "the Materials Project"}], "energy_above_that_mixture_meV_per_atom": 3}, "notes_on_the_results": {"notes": ["Through its 4 S, Ni shares corners with 12 Mn. Through its 6 S, Mn shares edges with 6 Mn, and corners with 6 Ni.", "The formation energy is relative to ferromagnetic fcc Ni, antiferromagnetic δ-Mn (lower in r²SCAN than its usual form) and orthorhombic S₈.", "The MnS in the mixture lies 45 meV per atom below its usual form, which is in space group Fm-3m (COD 9008675).", "Learned potentials relaxed some other structures of this formula and put them higher, and DFT didn't calculate them, so one may still be lower. The nearest is in space group C2/m, and is estimated to lie about 50 meV per atom higher.", "The relaxed crystal is itself among the listed phases, one built by analogy with a form of NiCo₂S₄."]}, "run_times": {"relaxation_and_ground_state": ["The learned potential PET-OMat, first guess at the structure, which DFT may not use (14 atoms): 9 s on 4 vCPUs (AMD EPYC).", "r²SCAN single point, 2 runs (14 atoms, spin-polarised): 23 s (4×4×4 k-mesh) and 32 s (6×6×6 k-mesh, light settings) on 4 vCPUs.", "r²SCAN relaxation (14 atoms, 6×6×6 k-mesh, spin-polarised, 6 steps): 36 s on 4 vCPUs (Intel Xeon Platinum 8488C).", "r²SCAN relaxation, 2 runs (28 atoms, 108 k-points, spin-polarised, 6 steps): 22 to 38 s each on 16 vCPUs (AMD EPYC).", "r²SCAN single point, 5 runs (14 atoms, spin-polarised): from 8 s to 69 s (both of those: 6×6×6 k-mesh, light settings) on 4 vCPUs, summing to 2.5 min.", "r²SCAN single point, 10 runs (28 atoms, spin-polarised): from 18 s to 40 s (both of those: 108 k-points, light settings) on 16 vCPUs, summing to 4.6 min.", "r²SCAN single point (28 atoms, 196 k-points, spin-polarised): 4 s on one H100 GPU.", "r²SCAN single point with band energies, 3 runs (14 atoms, 7×7×7 k-mesh, spin-polarised): from 10 s (bands at 2 k-points) to 22 s (bands at 45 k-points) on 4 vCPUs, summing to 42 s.", "Together these used 1.8 vCPU-hours and 4 s of an H100."]}}